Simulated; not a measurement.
{"formula": "Ca2MoN3", "space_group": "C2/c", "property": "Bader charges", "method": {"name": "r²SCAN, with Bader's analysis of the density", "program": "our DFT code", "known_error": "In our tests on over 100 crystals, our DFT code's and VASP's mean charges of an element differed by 0.01 e in the median, and by about 0.3 e at most, in perchlorates, where our DFT code's match a calculation with all the electrons."}, "notes": ["Sites are numbered by element in the order of the structure's list, and are given only where an element's atoms differ by 0.05 e or more.", "A Bader charge is not an oxidation state: in a salt it's usually smaller, and in an alloy it also counts how the atoms share the space.", "Our own script averages the atoms' charges, and gives any maximum of the density on a bond between two like atoms of a non-metal or metalloid to those atoms.", "Electrons between the atoms, as in an electride, count as an atom's unless the density has a maximum there."], "values": {"mean_charges_e": {"Ca": 1.48, "Mo": 1.8, "N": -1.59}, "charges_of_unlike_sites_e": {"N1": -1.6, "N2": -1.61, "N3": -1.61, "N4": -1.55}, "mean_basin_volumes_Å3": {"Ca": 12.5, "Mo": 12.8, "N": 16.4}}, "structure": {"cell": {"a": 5.478, "b": 10.682, "c": 11.964, "beta": 96.09}, "sites": [["Ca", "8f", 0.226, 0.2042, 0.3578], ["Ca", "8f", 0.2341, 0.1139, 0.9243], ["Mo", "8f", 0.2183, 0.497, 0.8336], ["N", "4e", 0, 0.0051, 0.25], ["N", "4e", 0, 0.3741, 0.25], ["N", "8f", 0.1752, 0.3307, 0.8757], ["N", "8f", 0.2386, 0.0894, 0.5364]], "relaxed_in": "r²SCAN", "starting_structure": "a calculated one from the Materials Project"}, "ground_state": {"method": "r²SCAN", "program": "our DFT code", "energy_above_hull_meV_per_atom": 103, "magnetic_order": "none"}, "notes_on_the_results": {"notes": ["The remaining notes are on the crystal's structure and ground state.", "Another structure of this formula, one built by analogy with a form of Ca₂CrN₃, in space group P-1, lies 35 meV per atom below the crystal."]}, "run_times": {"this_property": ["Our DFT code, r²SCAN single point with Bader charges (24 atoms, 300 k-points): 27 s on 16 vCPUs (AMD EPYC)."]}}